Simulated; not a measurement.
{"formula": "C8H2Mn2O6", "space_group": "R-3", "property": "effective masses", "method": {"name": "r²SCAN+rVV10 without spin–orbit coupling or phonons, as the bare bands' conductivity masses, averaged over each edge's carriers at 300 K", "program": "The DFT code and BoltzTraP2 26.3.1"}, "notes": ["A carrier's mass is the harmonic mean over directions.", "The distance to the next band is the least at one k-point, among the states within 0.1 eV of the edge.", "The moments are held in their order, which a real crystal may have lost at 300 K. Another order, even of nearly the same energy, can halve or double a heavy mass.", "Values are capped at 50 mₑ. A heavier mass is only rough, and the interpolation's noise can make it far too light.", "The remaining notes are on the crystal's structure and ground state.", "Without a U, the gap in r²SCAN+rVV10 of a compound with moments on an open d shell can be several times too narrow.", "r²SCAN+rVV10 can choose the wrong magnetic order, or give one to a crystal that really has none."], "caution": "Some of these results are doubtful; see the notes after them.", "values": {"electron_mass_mₑ": 23, "electron_masses_by_direction_mₑ": {"in the ab plane": 28, "along c": 17}, "electron_density_of_states_mass_mₑ": 7.1, "effective_density_of_conduction_states_at_300_K_per_cm3": 4.8e+20, "distance_to_the_next_conduction_band_of_its_spin_eV": 0.0, "hole_mass_mₑ": "over 50", "hole_masses_by_direction_mₑ": {"in the ab plane": "over 50", "along c": "over 50"}, "hole_density_of_states_mass_mₑ": 11, "effective_density_of_valence_states_at_300_K_per_cm3": 8.6e+20, "distance_to_the_next_valence_band_of_its_spin_eV": 0.0}, "structure": {"cell": {"a": 26.201, "c": 7.004}, "sites": [["Mn", "18f", 0.0276, 0.3822, 0.3642], ["H", "18f", 0.0287, 0.5254, 0.6638], ["C", "18f", 0.0067, 0.4605, 0.8815], ["C", "18f", 0.0099, 0.5548, 0.9243], ["C", "18f", 0.016, 0.4222, 0.748], ["C", "18f", 0.016, 0.5144, 0.8118], ["O", "18f", 0.0082, 0.3728, 0.8105], ["O", "18f", 0.0203, 0.6057, 0.8445], ["O", "18f", 0.0312, 0.4383, 0.5779]], "relaxed_in": "r²SCAN+rVV10", "starting_structure": "a measured one from the Crystallography Open Database"}, "ground_state": {"method": "r²SCAN+rVV10", "program": "dft", "energy_above_hull_meV_per_atom": 270, "magnetic_order": "antiferromagnetic"}, "notes_on_the_results": {"notes": ["Holes: 61 mₑ in the ab plane and 210 along c, with a harmonic mean of 80. Their density-of-states mass, with all bands and valleys, is 10.6 mₑ. At the edge's own wavevector, the next band of its spin lies 0.06 eV lower. Among the states within 0.1 eV of the edge, that vertical distance falls to zero.", "The magnetic cell is twice as large as the crystal's primitive cell. That folds the bands, so the next band can be the same one, brought from another wavevector."], "on_the_method": {"known_error": "We have no test on magnets or on bands as narrow as its electrons' and holes', whose masses depend strongly on the functional, and whose real carriers often hop as small polarons."}}, "run_times": {"this_property": ["r²SCAN+rVV10 single point with band energies, 7 runs (108 atoms, 3×3×3 k-mesh, spin-polarised): from 56 s (bands at 1 k-point) to 16 min (bands at 160 k-points) on 16 vCPUs (AMD EPYC), summing to 65 min.", "BoltzTraP2, band interpolation and Boltzmann transport (108 atoms, 24 bands, 35 irreducible k-points): 3 s on 4 vCPUs (AMD EPYC).", "Together these used 17 vCPU-hours."]}}